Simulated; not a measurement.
{"formula": "VO(SO4)", "space_group": "P4/n", "property": "refractive index and optical absorption", "method": {"name": "r²SCAN+U+rVV10 by independent particles, moved to HSE06's gap, without excitons, local fields, phonons or spin–orbit coupling", "program": "dft", "known_error": "We have no test on magnets, and in our tests on 54 other crystals with direct gaps over 1.2 eV, it missed the refractive index measured below the gap by 3% on average."}, "notes": ["In a magnet one shift for all transitions is crude, and those within an ion's own shell, which colour many such crystals, are missing.", "The onsets share the error of HSE06's gap. In our tests on seven magnetic oxides of Ti or V, HSE06's gap was 0.9 to 2.2 eV wider than the measured one.", "Coordinates of k are in the reciprocal axes of the conventional cell.", "The remaining notes are on the crystal's structure and ground state.", "A real form can lie above another if it is made at high pressure or temperature. DFT can also misrank two forms, as r²SCAN puts rutile above anatase, and hcp Co above bcc.", "r²SCAN+U+rVV10 can choose the wrong magnetic order, or give one to a crystal that really has none.", "A U can give moments to a compound with one d electron that really has none, as it does the metal SrVO₃, and VO₂, whose ions really pair."], "caution": "The crystal's structure or ground state is in some doubt; see the notes after the results.", "structure": {"origin_choice": 2, "cell": {"a": 6.233, "c": 3.955}, "sites": [["V", "2c", 0.25, 0.25, 0.1258], ["S", "2a", 0.25, 0.75, 0], ["O", "2c", 0.25, 0.25, 0.7216], ["O", "8g", 0.0626, 0.7042, 0.7832]], "relaxed_in": "r²SCAN+U+rVV10 (U = 1 eV on V)", "starting_structure": "a measured one from the Crystallography Open Database"}, "values": {"refractive_index_at_long_wavelengths": 1.87, "electronic_permittivity": 3.49, "refractive_index_at_589_nm": 1.9, "refractive_index_at_589_nm_by_polarisation": {"across c": 1.82, "along c": 2.04}, "birefringence_at_long_wavelengths": 0.206, "birefringence_at_589_nm": 0.219, "abbe_number": 37, "onset_of_direct_absorption_at_1_per_μm_eV": 3.73, "onset_above_band_gap_eV": 0.35, "onset_of_direct_absorption_at_10_per_μm_eV": 5.82, "direct_absorption_at_589_nm_per_μm": 0, "efficiency_of_an_ideal_solar_cell_0.5_μm_thick_by_direct_absorption_percent": 0.4}, "measured": ["Measured on VOSO4 (phase not stated): refractive index 1.845 (at 589 nm, greatest principal value).", "Measured on VOSO4 (phase not stated): refractive index 1.731 (at 589 nm, least principal value).", "Measured on VOSO4 (phase not stated): refractive index 1.778 (at 589 nm, middle principal value)."], "ground_state": {"method": "r²SCAN+U+rVV10", "program": "dft", "energy_above_hull_meV_per_atom": 11, "magnetic_order": "ferromagnetic", "kind_of_order_is_decided_in_this_method": false}, "notes_on_the_results": {"notes": ["Every transition is moved up by 1.63 eV, which makes the least direct gap 3.57 eV, as in HSE06. The band gap in HSE06 is 3.38 eV, and without phonons nothing is absorbed between the two.", "The transition across r²SCAN+U+rVV10's least direct gap, at a point near k = (0.2, 0.2, 0), is forbidden or nearly so: its Kane energy 2|p|²/m is under 0.01 eV. The first transition at that point whose mean Kane energy is 1 eV or more lies 3.03 eV higher.", "Some polarisation reaches 1 per μm at 3.72 eV, and at 4.02 eV all of them do, a spread of 0.30 eV. By axis, it is first reached at 3.72 eV across c and 4.02 eV along c.", "Up to 11 eV, the mean ε₂, smoothed, has peaks of 0.18 at 4.0 eV, 4.7 at 7.2 eV, 3.6 at 9.1 eV and 2.0 at 10.6 eV.", "The remaining notes are on the crystal's structure and ground state.", "The crystal lies 11 meV per atom above another structure of this formula, a measured one (COD 1557985) in space group Pnma.", "The magnetic order is undecided, since the lowest states are too close to rank with confidence.", "The gap depends on the order: in r²SCAN+U+rVV10 and on the same k-points, another state, with opposed spins and no net moment, has a gap that is 0.32 eV wider."]}, "run_times": {"this_property": ["HSE06 single point with band energies (14 atoms, 54 k-points, bands at 3 k-points, spin-polarised): 1.9 min on 16 vCPUs (Intel Xeon).", "r²SCAN+U+rVV10 single point with independent-particle optics, 2 runs (14 atoms, 384 k-points, spin-polarised): 25 s (1 k-point for the optics, 30 empty bands) and 4.6 min (47 empty bands) on 16 vCPUs (Intel Xeon).", "Together these used 1.8 vCPU-hours."]}}